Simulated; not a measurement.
{"formula": "NiS2", "space_group": "Pa-3", "property": "the thermal expansion, the Grüneisen parameter, and the volume and bulk modulus when warm", "method": {"name": "quasi-harmonic phonons, starting from the crystal as relaxed in r²SCAN", "program": "The DFT code; the learned potential PET-OMat", "settings": {"functional": "r2SCAN", "axes": false}, "run_in": "r²SCAN", "by_quantity": ["bulk modulus: r²SCAN, Reuss's bound at 300 K", "Grüneisen parameter, linear thermal expansion: r²SCAN, quasi-harmonic to first order, at 300 K", "heat capacity: r²SCAN, quasi-harmonic to first order, at constant pressure, with the electrons' part, if any, at 300 K", "mean linear thermal expansion: r²SCAN, quasi-harmonic to first order"], "in_general": "Phonons at a few wavevectors are calculated with the crystal pulled and pushed, after relaxing it in the chosen functional. Grüneisen's relation gives the expansion, at the volume of 0 K. Further anharmonicity and magnetic disorder are left out. For 50 simple crystals at 300 K, PBEsol and r²SCAN were typically 5–10% off measurement, and one time in ten a quarter off (Adachi, 2009; Corruccini and Gniewek, 1961; others). The DFT code gives the forces and stresses. Our own scripts take the compliance and the phonons by finite differences, and sum over the modes. Learned potentials, on structures that they relaxed, usually guide the choice of wavevectors and swelling.", "caveats": ["Learned potentials only chose its wavevectors and screened its stability.", "This first-order formula was chosen here over the full quasi-harmonic one because it matched measured expansions better, and this crystal may have been among those compared."]}, "structure": {"cell": {"a": 5.695}, "sites": [["Ni", "4a", 0, 0, 0], ["S", "8c", 0.3953, 0.3953, 0.3953]], "relaxed_in": "r²SCAN", "starting_structure": "a measured one from the Crystallography Open Database"}, "values": {"mean_linear_thermal_expansion_at_300_K_by_r²SCAN_in_10⁻⁶/K": 11.4, "mean_linear_thermal_expansion_from_300_to_1000_K_by_r²SCAN_in_10⁻⁶/K": 12.2, "mean_Grüneisen_parameter_at_300_K_by_r²SCAN": 1.33, "thermal_pressure_coefficient_at_300_K_by_r²SCAN_in_MPa/K": 3.12, "Reuss_bulk_modulus_at_300_K_by_r²SCAN_in_GPa": "89.4 (and 93.8 at 0 K without vibrations)", "heat_capacity_at_constant_pressure_at_300_K_by_r²SCAN_in_J/(K·mol_of_atoms)": 22.2, "volume_at_300_K_with_vibrations_by_r²SCAN_in_Å³_per_atom": "15.59 (and 15.39 without them)", "mean_linear_thermal_expansion_at_300_K_in_the_full_quasi-harmonic_approximation_by_r²SCAN_in_10⁻⁶/K": 11.9, "share_of_the_positive_part_of_the_expansion_at_300_K_that_modes_with_a_negative_Grüneisen_parameter_cancel_by_r²SCAN_in_%": 0}, "notes_on_the_results": {"notes": ["Thermal expansion, quasi-harmonic to first order, in the DFT code with r²SCAN. The phonons are frozen waves at one special wavevector, in a supercell of 48 atoms, with the crystal pulled and pushed by up to 0.8%. The wavevectors were chosen by the learned potential PET-OMat, which gives 11.7 × 10⁻⁶/K for the mean coefficient, on a structure that the potential relaxed and DFT didn't. In our tests such a set typically missed a denser one's mean coefficient by 1%, and one time in ten by 4%.", "At 300 K the mean linear coefficient is 11.4 × 10⁻⁶/K. The mean coefficient is 5.9 at 100 K, 10.1 at 200 K, 11.9 at 400 K, 12.1 at 500 K, 12.4 at 700 K, 12.5 at 1000 K and 12.6 at 1300 K, and averages 12.2 from 300 to 1000 K. The modes and the stiffness are kept as at 0 K, so a real crystal's coefficient usually rises further when hot.", "At 300 K the coefficient is the mean Grüneisen parameter, 1.33, times the heat capacity, 2.35 J/(K cm³), over three times the bulk modulus, 91.6 GPa by Reuss's bound, all at the volume that zero-point motion gives at 0 K. The first two multiply to the thermal pressure coefficient, by which the pressure rises at fixed volume: 3.12 MPa/K. The full quasi-harmonic approximation, which lets the crystal soften as it swells and here, as a simplification, takes each frequency as a straight line in the strain, gives 11.9 × 10⁻⁶/K, and in insulators tends to overshoot.", "The lowest third of the modes, at 150 cm⁻¹ on average and with 82% of their kinetic energy on Ni, have a Grüneisen parameter of 1.39, and add 4.3 × 10⁻⁶/K to the mean coefficient. For the middle third (234 cm⁻¹, 88% on S) those are 1.55 and 4.5, and for the highest (361 cm⁻¹, 94% on S) 0.99 and 2.5. In our test, a finer set of wavevectors typically moved such a parameter by under 0.1, but by up to 0.4, and a frequency by up to 6%. No mode at these wavevectors has a negative Grüneisen parameter.", "Zero-point motion changes the static crystal's volume by +0.62%, and warming to 300 K by a further +0.64%, which makes 15.59 Å³ per atom. That takes the bulk modulus from the static crystal's 93.8 GPa to 89.4. The heat capacity at 300 K is 21.9 J/(K·mol of atoms) at constant volume, and 22.2 at constant pressure.", "The calculated modes' frequencies follow, in cm⁻¹ at the volume of 0 K, with each one's Grüneisen parameter under an even pressure in brackets. At M: 132 (1.58), 134 (1.31), 134 (1.33), 135 (1.44), 140 (1.43), 142 (1.22), 144 (1.43), 145 (1.18), 169 (1.43), 170 (1.47), 178 (1.41), 179 (1.45), 206 (1.32), 207 (1.20), 207 (1.24), 208 (1.16), 234 (1.78), 236 (1.65), 238 (1.82), 241 (1.75), 253 (1.74), 256 (1.58), 258 (1.65), 258 (1.78), 287 (1.20), 291 (1.17), 292 (1.27), 295 (1.19), 300 (1.16), 303 (1.25), 304 (1.19), 306 (1.19), 486 (0.43), 487 (0.44), 488 (0.44), 495 (0.47).", "In DFT the crystal is stable at the wavevectors that were calculated, near the volume that zero-point motion gives it, and hasn't been tested elsewhere. It is stable throughout the zone in the learned potential PET-OMat, on a structure that the potential relaxed and DFT didn't. Left out are defects, melting and other changes of phase, and any anharmonicity beyond the modes' shift with strain. The spins keep their order at 0 K, so what its loss does to the volume, which makes Invar and other magnets shrink, is left out too."], "on_the_method": {"caveats": ["The wavevectors were chosen by the learned potential PET-OMat, which gives 11.7 × 10⁻⁶/K for the mean coefficient, on a structure that the potential relaxed and DFT didn't. In our tests such a set typically missed a denser one's mean coefficient by 1%, and one time in ten by 4%.", "For the middle third (234 cm⁻¹, 88% on S) those are 1.55 and 4.5, and for the highest (361 cm⁻¹, 94% on S) 0.99 and 2.5. In our test, a finer set of wavevectors typically moved such a parameter by under 0.1, but by up to 0.4, and a frequency by up to 6%."]}}, "run_times": {"this_calculation": ["The learned potential PET-OMat, relaxation, and quasi-harmonic phonons in supercells (12-atom unit cell): 1.7 min on 4 vCPUs (AMD EPYC).", "r²SCAN single point, 52 runs (spin-polarised): from 29 s (24 atoms, 5×5×5 k-mesh) to 18 min (48 atoms, 72 k-points) on 16 vCPUs, summing to 7.4 h.", "Together these used 118 vCPU-hours."]}}